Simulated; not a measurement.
{"formula": "Cs3(B12H12)Br", "space_group": "R-3m", "property": "band gap under pressure", "method": {"name": "r²SCAN, from cells of slightly less and more volume with the shape and atoms relaxed, at 0 K", "program": "dft", "known_error": "In our tests of r²SCAN on nine mostly stiff crystals without moments, the gap's dE/d ln V was on average 1.0 eV from the measured one and its dE/dP 7 meV per GPa, though a soft crystal's error per GPa can be many times that."}, "notes": ["The remaining notes are on the crystal's structure and ground state.", "The gap in r²SCAN is typically 20 to 30% too narrow, by our tests."], "values": {"gap_slope_with_pressure_meV_per_GPa": 126, "gap_slope_with_log_volume_eV": -1.87, "least_direct_gap_slope_with_log_volume_eV": -2.05, "hydrostatic_bulk_modulus_GPa": 14.9}, "structure": {"cell": {"a": 10.498, "c": 11.839}, "sites": [["Cs", "9d", 0.5, 0, 0.5], ["B", "18h", 0.0564, 0.9436, 0.3866], ["B", "18h", 0.0912, 0.9088, 0.5269], ["H", "18h", 0.0966, 0.9034, 0.3067], ["H", "18h", 0.1559, 0.8441, 0.5469], ["Br", "3a", 0, 0, 0]], "relaxed_in": "r²SCAN", "starting_structure": "a calculated one from the Materials Project"}, "ground_state": {"method": "r²SCAN", "program": "dft", "energy_above_hull_meV_per_atom": 0, "band_gap_eV": 5.4, "magnetic_order": "none"}, "notes_on_the_results": {"notes": ["With 2% less and more volume (steps of 0.02 in ln V), and the shape and atoms relaxed, the pressure changes by +0.31 and −0.28 GPa, which is a bulk modulus of 14.9 GPa. Each 1% of volume changes a by 0.31% and c by 0.38%.", "The r²SCAN gap changes by +36 meV when squeezed and by −39 meV when stretched, so dE/d ln V is −1.87 eV and dE/dP is 125.5 meV per GPa.", "The least direct gap changes by +40 meV when squeezed and by −42 meV when stretched, so its dE/d ln V is −2.05 eV and its dE/dP is 137.3 meV per GPa."]}, "run_times": {"this_property": ["r²SCAN relaxation in a fixed cell, 5 runs (28 atoms, 5×5×5 k-mesh): from 8 s (1 step) to 13 s (5 steps) on 16 vCPUs (AMD EPYC), summing to 51 s.", "r²SCAN single point with band energies, 3 runs (28 atoms, 32 k-points, bands at 25 k-points): 6 to 8 s each on 16 vCPUs (AMD EPYC), summing to 21 s.", "Together these used 19 vCPU-minutes."]}}